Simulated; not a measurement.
{"formula": "Ca2BiS", "space_group": "R-3m", "property": "optical response and colour of a metal", "method": {"name": "r²SCAN+rVV10", "program": "dft", "known_error": "In our tests on 21 metals, its reflectance near 633 nm missed the measured one by 4 percentage points in the median, but by 19 to 28 in copper, TiN and AuAl₂, and in an earlier test by 38 in VN."}, "notes": ["The spectrum is that of independent particles, without local fields or spin–orbit coupling. The free electrons' damping isn't calculated, but taken as 0.1 eV. The transitions between bands are smeared by 0.1 eV, and their lifetimes, which would smooth peaks and dips, are left out.", "The lowest plasmon is taken as the first energy at which ε₁ rises through zero with an ε₂ under 2, or under 5 if that zero is sharp. The strongest peak of energy loss can lie far higher."], "values": {"unscreened_plasma_energy_of_free_electrons_eV": 3.83, "least_unscreened_plasma_energy_over_polarisations_eV": 0.17, "polarisation_of_plasmon_and_onset": "across c", "lowest_plasmon_eV": 2.35, "interband_onset_eV": 0.71, "width_of_clear_window_above_plasmon_eV": 0.0, "reflectance_percent": {"450 nm": 21, "550 nm": 33, "633 nm": 49, "650 nm": 50}, "permittivity_at_633_nm": {"ε1": 0.84, "ε2": 2.6}, "dip_in_reflectance": {"wavelength_nm": 490, "reflectance_percent": 18}, "interband_ε2": {"0.5 eV": 0.06, "0.75 eV": 0.91, "1 eV": 5.8, "1.25 eV": 6.7, "1.5 eV": 7.0, "2 eV": 2.3, "3 eV": 3.7, "5 eV": 7.2}, "colour_CIELAB": {"L*": 65, "a*": 16, "b*": 22, "C*": 27}, "sunlight_absorbed_by_an_opaque_piece_percent": 57, "daylight_through_a_10_nm_film_percent": 68, "width_of_hyperbolic_range_eV": 0.64, "absorption_of_a_small_sphere_in_water_um2_per_um3": {"400 to 700 nm": 26, "700 to 1350 nm": 9.3}, "mean_interband_ε2_from_800_to_2500_nm": 4.3}, "structure": {"cell": {"a": 4.055, "c": 23.121}, "sites": [["Ca", "6c", 0, 0, 0.2365], ["Bi", "3a", 0, 0, 0], ["S", "3b", 0, 0, 0.5]], "relaxed_in": "r²SCAN+rVV10", "starting_structure": "a calculated one from the Alexandria database"}, "ground_state": {"method": "r²SCAN+rVV10", "program": "dft", "energy_above_hull_meV_per_atom": 88, "magnetic_order": "none"}, "notes_on_the_results": {"notes": ["A reflectance is a flat surface's at normal incidence, and the colour is that of its mirror reflection in daylight. They and ε are means over polarisations. The film is free-standing, and the sunlight is AM1.5G. The sphere is far smaller than the wavelength, and a value for a range is a mean over photon energy. The dip is the lowest clear local minimum from 390 to 750 nm, and its place is only rough.", "The crystal is so anisotropic that the film is calculated from the whole tensor of ε, and not from its mean. The film's value is the daylight that passes through flat grains which are much wider than the wavelength, averaged over all their orientations, for unpolarised light that falls face on. A single crystal 10 nm thick would pass 61 to 79%, depending on its orientation. A film whose grains are far smaller than its thickness would pass 68%, by Bruggeman's effective medium. We haven't tested either model of the grains against a measured film, and grains of a size between them can give a value outside both.", "The free electrons' plasma energy is 3.83 eV (4.7 across c and 0.2 along c). The plasmon is given for light polarised across c, where the crystal conducts best. With the transitions between bands, the lowest plasmon lies at 2.35 eV, where that polarisation's ε₁ rises through zero and ε₂, with the free electrons' part, is 1.7. By axis, the lowest plasmons are: 2.35 eV across c and none under 8 eV (a zero at 5.64 eV is too damped) along c.", "Up to 8 eV, the mean ε₂ of the transitions between bands has local peaks of 7.1 at 1.4 eV and 8.3 at 5.2 eV. For light polarised across c, the ε₂ of the transitions between bands first reaches 1 at 0.71 eV. It is over 1 at the plasmon, so no clear window, in which it would stay under 1, opens there.", "At 633 nm, by axis, ε is −3.8 + 3.1i across c and 10 + 1.6i along c. Depending on the polarisation, it reflects 60% across c and 28% along c, a contrast of 32 points.", "Between 0.5 and 5 eV, a small sphere of it in water absorbs with its most prominent peak at 2.06 eV, where its cross-section for each volume is 53 μm² per μm³ and ε is −2.8 + 2.6i for the polarisation that absorbs most. The sphere's plasmon needs ε₁ near −3.5 and a small ε₂.", "From 0.3 eV, the lowest energy that is looked at, to 0.94 eV the crystal is hyperbolic: ε₁ is negative for one polarisation and positive for another, and in both larger in size than ε₂. The loss matters least at 0.60 eV, where ε is −48 + 10i across c and 8.3 + 0.02i along c. Its upper end is set by the negative ε₁, and just beyond it ε is −9.4 + 9.6i across c. The next widest such range is from 1.66 to 2.09 eV."]}, "run_times": {"this_property": ["r²SCAN+rVV10 single point with independent-particle optics (4 atoms, 578 k-points, 289-point k-mesh for the optics, 62 bands, k·p interpolation between the k-points): 23 s on 4 vCPUs (AMD EPYC)."]}}